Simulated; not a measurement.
{"formula": "MgCoSi2O6", "space_group": "Pbca", "property": "refractive index and optical absorption", "method": {"name": "r²SCAN+U by independent particles, moved to HSE06's gap, without excitons, local fields, phonons or spin–orbit coupling", "program": "dft", "known_error": "We have no test on magnets, and in our tests on 54 other crystals with direct gaps over 1.2 eV, it missed the refractive index measured below the gap by 3% on average."}, "notes": ["In a magnet one shift for all transitions is crude, and those within an ion's own shell, which colour many such crystals, are missing.", "The onsets share the error of HSE06's gap. In our tests on 44 magnetic insulators of 3d metals, HSE06 missed the measured gap, mostly an edge of absorption, by 0.7 eV on average, and was usually too wide.", "Coordinates of k are in the reciprocal axes of the conventional cell.", "The remaining notes are on the crystal's structure and ground state.", "In our tests on oxides, the gap in r²SCAN with a U missed measured ones by 0.5 eV on average, and was about as often too wide as too narrow.", "r²SCAN+U can choose the wrong magnetic order, or give one to a crystal that really has none."], "caution": "Some of these results are doubtful; see the notes after them.", "values": {"refractive_index_at_long_wavelengths": 1.69, "electronic_permittivity": 2.85, "refractive_index_at_589_nm": 1.7, "refractive_index_at_589_nm_by_polarisation": {"along a": 1.71, "along b": 1.71, "along c": 1.7}, "birefringence_at_long_wavelengths": 0.012, "birefringence_at_589_nm": 0.013, "abbe_number": 64, "onset_of_direct_absorption_at_1_per_μm_eV": 4.97, "onset_above_band_gap_eV": 0.06, "onset_of_direct_absorption_at_10_per_μm_eV": 6.62, "direct_absorption_at_589_nm_per_μm": 0, "efficiency_of_an_ideal_solar_cell_0.5_μm_thick_by_direct_absorption_percent": 0.0}, "structure": {"cell": {"a": 5.191, "b": 18.239, "c": 8.874}, "sites": [["Mg", "8c", 0.1293, 0.1243, 0.155], ["Co", "8c", 0.1366, 0.1235, 0.5129], ["Si", "8c", 0.0525, 0.7279, 0.6591], ["Si", "8c", 0.2061, 0.0266, 0.8364], ["O", "8c", 0.0403, 0.6837, 0.1629], ["O", "8c", 0.0494, 0.6899, 0.4968], ["O", "8c", 0.096, 0.5526, 0.6983], ["O", "8c", 0.1711, 0.1962, 0.727], ["O", "8c", 0.1932, 0.567, 0.985], ["O", "8c", 0.204, 0.5624, 0.3376]], "relaxed_in": "r²SCAN+U (U = 2.3 eV on Co)", "starting_structure": "a calculated one from the Materials Project"}, "ground_state": {"method": "r²SCAN+U", "program": "dft", "energy_above_hull_meV_per_atom": 0, "magnetic_order": "antiferromagnetic", "kind_of_order_is_decided_in_this_method": false}, "notes_on_the_results": {"notes": ["Every transition is moved up by 1.17 eV, which makes the least direct gap 4.97 eV, as in HSE06. The band gap in HSE06 is 4.91 eV, and without phonons nothing is absorbed between the two.", "The transition across r²SCAN+U's least direct gap, at a point near k = (0.28, 0, 0.33), is weak: its Kane energy 2|p|²/m is 0.01 eV, as a mean over polarisations (0.02 along a, 0.02 along b and 0.00 along c). Several states lie at each end, and the Kane energy is summed over those at one end. No transition at that point up to 3.0 eV higher has a mean Kane energy of 1 eV.", "Some polarisation reaches 1 per μm at 4.97 eV, but from 5.10 to 5.71 eV none does, and only at 5.83 eV do they all. By axis, it is first reached at 4.97 eV along a, 4.97 eV along b and 5.83 eV along c. In between, the strongest absorption falls back to 0.00 per μm, at 5.54 eV.", "Up to 12 eV, the mean ε₂, smoothed by 0.1 eV, has a peak of 0.38 at 6.1 eV.", "A weaker band lies below the main absorption, and the onset at 1 per μm may be either's.", "The remaining notes are on the crystal's structure and ground state.", "The magnetic order is undecided, since the lowest states are too close to rank with confidence."]}, "run_times": {"this_property": ["HSE06 single point with band energies (80 atoms, 6 k-points, bands at 7 k-points, spin-polarised): 5.3 min on 32 vCPUs (Intel Xeon).", "r²SCAN+U single point with independent-particle optics (80 atoms, 48 k-points, 24-point k-mesh for the optics, 523 bands, k·p interpolation between the k-points, spin-polarised): 8.3 min on 16 vCPUs (Intel Xeon).", "r²SCAN+U single point with independent-particle optics (80 atoms, 48 k-points, 1 k-point for the optics, 163 empty bands, spin-polarised): 12 min on 16 vCPUs (Intel Xeon).", "Together these used 8.4 vCPU-hours."]}}